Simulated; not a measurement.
{"formula": "Na5TeO6", "space_group": "C2/m", "property": "orbital make-up of the electronic states", "method": {"name": "r²SCAN, with Löwdin's projections of the states", "program": "our DFT code", "known_error": "In our tests on 61 crystals, our DFT code and VASP agreed within 0.05 eV on a centre and 1 point on a share nine times in ten, but another choice of orbitals often changes a share by 10 to 60% of itself, and typically moves a centre by 0.1 eV, or by 0.3 for an early metal's d and 0.7 for a metal's p."}, "notes": ["Our DFT code projects the states on free atoms' orbitals, made orthogonal by Löwdin's method, and our own script averages over energy, so counts and shares are approximate.", "A shell's centre is the mean energy of the middle 80% of its filled states, over all its element's atoms, and its marks are the means around their 10% and 90% points. Its count includes its share of the bonds, so a formally empty shell has one too.", "What a shell has below the lowest energy that is counted, as in the 2s bands of N, O and F, is left out, so its count can be short.", "Energies are from the Fermi level, and states are counted down to −12 eV, or −17 for Te 5s. A shell may have gaps between its marks, so its centre is a mean and needn't be a level. Weight in a distant band can pull a mark far out, and the centre too.", "Densities of states are of both spins, and are converged to about 5%, except beside narrow peaks and in dips. Those at the Fermi level are averaged over about 0.1 eV, so beside a steep edge they take in its tail.", "The rest of the states lies in shells that aren't named, such as most elements' outer s, or in no orbital, as between the atoms. Most metals' empty p shells aren't projected on, so their neighbours' counts and shares take in part of that weight.", "These states are calculated without spin–orbit coupling, which would split Te 5p.", "The remaining notes are on the crystal's structure and ground state.", "Without a U, r²SCAN can turn an insulating oxide or halide with moments into a metal.", "r²SCAN can give a metal moments that are too large, or that the real one lacks, and can choose the wrong order."], "caution": "The crystal's structure or ground state is in some doubt; see the notes after the results.", "structure": {"cell": {"a": 5.742, "b": 9.836, "c": 5.643, "beta": 111.37}, "sites": [["Na", "2a", 0, 0, 0], ["Na", "4g", 0, 0.323, 0], ["Na", "4h", 0, 0.1687, 0.5], ["Te", "2d", 0, 0.5, 0.5], ["O", "4i", 0.2946, 0, 0.7063], ["O", "8j", 0.211, 0.3604, 0.7179]], "relaxed_in": "r²SCAN", "starting_structure": "a calculated one from the Alexandria database"}, "values": {"filled_shells": {"Te 5s": {"electrons_per_atom": 0.7, "centre_eV": -8.54, "lower_mark_eV": -8.7, "upper_mark_eV": -8.4}, "Te 5p": {"electrons_per_atom": 1.2, "centre_eV": -4.54, "lower_mark_eV": -4.7, "upper_mark_eV": -4.4}, "O 2p": {"electrons_per_atom": 5.1, "centre_eV": -1.72, "lower_mark_eV": -4.4, "upper_mark_eV": -0.4}}, "states_at_the_fermi_level_per_eV_per_atom": 0.55, "mean_states_per_eV_per_atom_in_ranges_from_the_fermi_level": {"−1.5 to 0 eV": 0.94, "−0.3 to 0 eV": 0.75, "0 to 0.3 eV": 0.27, "0 to 1.5 eV": 0.055}, "shares_at_the_fermi_level_percent": {"O 2p": 99, "the rest": 1}, "states_at_the_fermi_level_per_eV_per_atom_of_its_element": {"Te 5s": 0.0, "Te 5p": 0.001, "O 2p": 1.08}}, "ground_state": {"method": "r²SCAN", "program": "our DFT code", "energy_above_hull_meV_per_atom": 36, "magnetic_order": "ferromagnetic", "kind_of_order_is_decided_in_this_method": false}, "notes_on_the_results": {"notes": ["Within 1.5 eV of the Fermi level the density of states, per eV and atom and averaged over about 0.1 eV, is highest (1.29) at −1.25 eV. It stays above half of that from −1.73 to −0.53 eV, which reaches beyond those 1.5 eV. Within 1.5 eV of the Fermi level it is lowest (0.000) at the upper end of that range.", "The remaining notes are on the crystal's structure and ground state.", "The magnetic order is undecided, since the lowest states are too close to rank with confidence.", "The ground state's Fermi level lies about 0.2 eV below a gap of about 3.2 eV, with 1 hole between them for every 12 atoms."]}, "run_times": {"this_property": ["Our DFT code, r²SCAN single point with density of states (12 atoms, 448 k-points, 2,548-point k-mesh for the density of states, spin-polarised): 87 s on 16 vCPUs (Intel Xeon)."]}}